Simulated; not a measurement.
{"material": "amorphous Ga₀.₆Ta₀.₄O₁.₆₃N₀.₁₈ on 4H-SiC", "family": "amorphous insulators on GaN and silicon carbide", "design": {"channel": "4H-SiC", "host": "Ga", "guest": "Ta", "share": 0.4, "nitrogen": 0.1}, "what": "one periodic stack of amorphous Ga₀.₆Ta₀.₄O₁.₆₃N₀.₁₈ and 4H-SiC(0001), with two interfaces", "formula": "Ga23Ta15C120H24N8O72Si120", "method": "Quenched from the melt with the learned potential PET-MAD, and partly relaxed in r²SCAN with the channel's inner planes held. The barriers use this stack's line-up, HSE06 edges for the channel, and dielectric-dependent PBE0 edges for the vibrating glass. The channel is two mirrored halves, whose backs are capped with hydrogen and face each other across a gap.", "check_against_measurements": {"summary": "Barriers for holes were compared with 18 photoemission values from three groups, mostly of simple oxides on GaN. A change of insulator within one group's values was 0.63 eV off, against 1.03 eV for predicting no change, but among the metal oxides alone it was hardly better than predicting no change. Barriers for electrons failed the same check (1.6 eV off, no better than no change), and oxynitrides, the interface's own dipole and the other properties are unchecked.", "properties": {"barrier for holes": {"bar": "missed, with an error in a change of 0.63 eV, where 0.5 was allowed and predicting no change gives 1.03", "least_change_taken_as_resolved": "0.65 eV"}}, "failed": {"barrier for electrons": "an error in a change of 1.63 eV, against a bar of 0.50 and 1.60 for predicting no change"}}, "known_limit": "Against 12 measured cases on GaN and SiC, ten of this method's conduction edges were within about 0.8 eV, as often high as low. MgO's was about 3 eV too low, and that of an oxide of Al and Ti 1.5 eV too high. So a change in the barrier for electrons between insulators was no better than predicting none.", "caveats": ["By our own rule, a cell is partly crystallised if its cations' strongest Bragg peak is over half a perfect crystal's. Glassy ones have 0.15 to 0.4 of it, and some lie between.", "The hybrid's gaps of these glasses can miss those of real films by about 2 eV either way. Silica's is 9.9 eV against a measured 8.9 (Afanas'ev and Stesmans, 2000), and MgO's barriers on GaN are 2.3 eV for holes and 0.1 for electrons, against a measured 1.2 and 2.8 (Supardan and colleagues, 2019)."], "quench_ps": 14.1, "partly_crystallised": false, "strongest_bragg_peak_of_the_cations": 0.303, "barriers_ev": {"electrons": 0.355, "holes": 1.76}, "r2scan_gap_at_one_k_point_ev": 1.998, "largest_force_left_ev_angstrom": 0.847, "structure_from_learned_potential": {"lattice_angstrom": [[9.228, 5.328, 0.0], [-9.228, 5.328, 0.0], [0.0, 0.0, 45.228]], "sites_fractional": [["Si", 0.9989, 0.5054, 0.6076], ["Si", 0.1636, 0.8333, 0.6052], ["Si", 0.9975, 0.0016, 0.6043], ["Si", 0.1692, 0.3371, 0.6051], ["Si", 0.336, 0.6672, 0.6075], ["Si", 0.3333, 0.1695, 0.6045], ["Si", 0.4978, 0.5004, 0.6068], ["Si", 0.666, 0.8349, 0.6067], ["Si", 0.5008, 0.0009, 0.6057], ["Si", 0.6686, 0.3343, 0.6069], ["Si", 0.8344, 0.6698, 0.6062], ["Si", 0.8344, 0.1722, 0.6059], ["C", 0.1674, 0.668, 0.5932], ["C", 0.3317, 0.0006, 0.592], ["C", 0.1662, 0.1682, 0.5914], ["C", 0.3343, 0.5017, 0.5916], ["C", 0.5004, 0.8342, 0.5923], ["C", 0.5014, 0.3353, 0.5926], ["C", 0.6662, 0.6673, 0.5929], ["C", 0.8312, 0.0029, 0.5918], ["C", 0.6672, 0.168, 0.592], ["C", 0.8335, 0.503, 0.5923], ["C", 0.9994, 0.8351, 0.5914], ["C", 0.0017, 0.3391, 0.5926], ["Si", 0.1667, 0.6664, 0.5509], ["Si", 0.3329, 0.9999, 0.5502], ["Si", 0.1666, 0.1669, 0.5499], ["Si", 0.3336, 0.5005, 0.5503], ["Si", 0.5002, 0.8333, 0.5507], ["Si", 0.5006, 0.3341, 0.5505], ["Si", 0.6663, 0.6664, 0.5508], ["Si", 0.8323, 0.0005, 0.5503], ["Si", 0.6669, 0.1668, 0.5504], ["Si", 0.8333, 0.5005, 0.5506], ["Si", 0.9998, 0.8334, 0.5499], ["Si", 0.0003, 0.3349, 0.5506], ["C", 0.1667, 0.5, 0.5364], ["C", 0.3333, 0.8333, 0.5364], ["C", 0.1667, 1.0, 0.5364], ["C", 0.3333, 0.3333, 0.5364], ["C", 0.5, 0.6667, 0.5364], ["C", 0.5, 0.1667, 0.5364], ["C", 0.6667, 0.5, 0.5364], ["C", 0.8333, 0.8333, 0.5364], ["C", 0.6667, 1.0, 0.5364], ["C", 0.8333, 0.3333, 0.5364], ["C", 0.0, 0.6667, 0.5364], ["C", 0.0, 0.1667, 0.5364], ["Si", 0.1667, 0.5, 0.4946], ["Si", 0.3333, 0.8333, 0.4946], ["Si", 0.1667, 1.0, 0.4946], ["Si", 0.3333, 0.3333, 0.4946], ["Si", 0.5, 0.6667, 0.4946], ["Si", 0.5, 0.1667, 0.4946], ["Si", 0.6667, 0.5, 0.4946], ["Si", 0.8333, 0.8333, 0.4946], ["Si", 0.6667, 1.0, 0.4946], ["Si", 0.8333, 0.3333, 0.4946], ["Si", 0.0, 0.6667, 0.4946], ["Si", 0.0, 0.1667, 0.4946], ["C", 0.1667, 0.6667, 0.4806], ["C", 0.3333, 0.0, 0.4806], ["C", 0.1667, 0.1667, 0.4806], ["C", 0.3333, 0.5, 0.4806], ["C", 0.5, 0.8333, 0.4806], ["C", 0.5, 0.3333, 0.4806], ["C", 0.6667, 0.6667, 0.4806], ["C", 0.8333, 0.0, 0.4806], ["C", 0.6667, 0.1667, 0.4806], ["C", 0.8333, 0.5, 0.4806], ["C", 0.0, 0.8333, 0.4806], ["C", 0.0, 0.3333, 0.4806], ["Si", 0.1667, 0.6667, 0.4389], ["Si", 0.3333, 0.0, 0.4389], ["Si", 0.1667, 0.1667, 0.4389], ["Si", 0.3333, 0.5, 0.4389], ["Si", 0.5, 0.8333, 0.4389], ["Si", 0.5, 0.3333, 0.4389], ["Si", 0.6667, 0.6667, 0.4389], ["Si", 0.8333, 0.0, 0.4389], ["Si", 0.6667, 0.1667, 0.4389], ["Si", 0.8333, 0.5, 0.4389], ["Si", 0.0, 0.8333, 0.4389], ["Si", 0.0, 0.3333, 0.4389], ["C", 1.0, 0.5, 0.4251], ["C", 0.1667, 0.8333, 0.4251], ["C", 0.0, 0.0, 0.4251], ["C", 0.1667, 0.3333, 0.4251], ["C", 0.3333, 0.6667, 0.4251], ["C", 0.3333, 0.1667, 0.4251], ["C", 0.5, 0.5, 0.4251], ["C", 0.6667, 0.8333, 0.4251], ["C", 0.5, 1.0, 0.4251], ["C", 0.6667, 0.3333, 0.4251], ["C", 0.8333, 0.6667, 0.4251], ["C", 0.8333, 0.1667, 0.4251], ["Si", 1.0, 0.5, 0.3832], ["Si", 0.1667, 0.8333, 0.3832], ["Si", 0.0, 0.0, 0.3832], ["Si", 0.1667, 0.3333, 0.3832], ["Si", 0.3333, 0.6667, 0.3832], ["Si", 0.3333, 0.1667, 0.3832], ["Si", 0.5, 0.5, 0.3832], ["Si", 0.6667, 0.8333, 0.3832], ["Si", 0.5, 1.0, 0.3832], ["Si", 0.6667, 0.3333, 0.3832], ["Si", 0.8333, 0.6667, 0.3832], ["Si", 0.8333, 0.1667, 0.3832], ["C", 0.1667, 0.6667, 0.3693], ["C", 0.3333, 0.0, 0.3693], ["C", 0.1667, 0.1667, 0.3693], ["C", 0.3333, 0.5, 0.3693], ["C", 0.5, 0.8333, 0.3693], ["C", 0.5, 0.3333, 0.3693], ["C", 0.6667, 0.6667, 0.3693], ["C", 0.8333, 0.0, 0.3693], ["C", 0.6667, 0.1667, 0.3693], ["C", 0.8333, 0.5, 0.3693], ["C", 0.0, 0.8333, 0.3693], ["C", 0.0, 0.3333, 0.3693], ["H", 0.1667, 0.6667, 0.3456], ["H", 0.3333, 0.0, 0.3456], ["H", 0.1667, 0.1667, 0.3456], ["H", 0.3333, 0.5, 0.3456], ["H", 0.5, 0.8333, 0.3456], ["H", 0.5, 0.3333, 0.3456], ["H", 0.6667, 0.6667, 0.3456], ["H", 0.8333, 0.0, 0.3456], ["H", 0.6667, 0.1667, 0.3456], ["H", 0.8333, 0.5, 0.3456], ["H", 0.0, 0.8333, 0.3456], ["H", 0.0, 0.3333, 0.3456], ["Si", 0.0007, 0.5039, 0.0071], ["Si", 0.1659, 0.8409, 0.9992], ["Si", 0.0018, 0.0072, 0.0005], ["Si", 0.17, 0.3371, 0.9989], ["Si", 0.337, 0.6722, 0.0003], ["Si", 0.3358, 0.1724, 0.9995], ["Si", 0.499, 0.503, 0.999], ["Si", 0.6666, 0.8418, 0.9982], ["Si", 0.4985, 0.0044, 0.0001], ["Si", 0.6621, 0.3374, 0.9986], ["Si", 0.8369, 0.6795, 0.9986], ["Si", 0.832, 0.171, 0.9993], ["C", 0.1673, 0.6726, 0.0133], ["C", 0.3329, 0.0034, 0.0138], ["C", 0.1684, 0.1714, 0.0142], ["C", 0.3345, 0.5045, 0.0141], ["C", 0.5009, 0.8393, 0.0141], ["C", 0.5005, 0.339, 0.0142], ["C", 0.6665, 0.672, 0.012], ["C", 0.8337, 0.0053, 0.0138], ["C", 0.6659, 0.1726, 0.0134], ["C", 0.8328, 0.5058, 0.012], ["C", 0.0013, 0.8391, 0.0143], ["C", 0.0005, 0.3364, 0.0135], ["Si", 0.1675, 0.6684, 0.0562], ["Si", 0.3331, 0.0008, 0.0555], ["Si", 0.1674, 0.1676, 0.0555], ["Si", 0.3342, 0.5004, 0.0554], ["Si", 0.5008, 0.8345, 0.0555], ["Si", 0.4995, 0.3339, 0.0555], ["Si", 0.6665, 0.6681, 0.0547], ["Si", 0.8329, 0.0005, 0.0553], ["Si", 0.6659, 0.1673, 0.0553], ["Si", 0.8323, 0.5009, 0.0558], ["Si", 0.0003, 0.8349, 0.0556], ["Si", 0.0002, 0.3328, 0.0561], ["C", 0.1667, 0.5, 0.0695], ["C", 0.3333, 0.8333, 0.0695], ["C", 0.1667, 1.0, 0.0695], ["C", 0.3333, 0.3333, 0.0695], ["C", 0.5, 0.6667, 0.0695], ["C", 0.5, 0.1667, 0.0695], ["C", 0.6667, 0.5, 0.0695], ["C", 0.8333, 0.8333, 0.0695], ["C", 0.6667, 1.0, 0.0695], ["C", 0.8333, 0.3333, 0.0695], ["C", 0.0, 0.6667, 0.0695], ["C", 0.0, 0.1667, 0.0695], ["Si", 0.1667, 0.5, 0.1113], ["Si", 0.3333, 0.8333, 0.1113], ["Si", 0.1667, 1.0, 0.1113], ["Si", 0.3333, 0.3333, 0.1113], ["Si", 0.5, 0.6667, 0.1113], ["Si", 0.5, 0.1667, 0.1113], ["Si", 0.6667, 0.5, 0.1113], ["Si", 0.8333, 0.8333, 0.1113], ["Si", 0.6667, 1.0, 0.1113], ["Si", 0.8333, 0.3333, 0.1113], ["Si", 0.0, 0.6667, 0.1113], ["Si", 0.0, 0.1667, 0.1113], ["C", 0.1667, 0.6667, 0.1253], ["C", 0.3333, 0.0, 0.1253], ["C", 0.1667, 0.1667, 0.1253], ["C", 0.3333, 0.5, 0.1253], ["C", 0.5, 0.8333, 0.1253], ["C", 0.5, 0.3333, 0.1253], ["C", 0.6667, 0.6667, 0.1253], ["C", 0.8333, 0.0, 0.1253], ["C", 0.6667, 0.1667, 0.1253], ["C", 0.8333, 0.5, 0.1253], ["C", 0.0, 0.8333, 0.1253], ["C", 0.0, 0.3333, 0.1253], ["Si", 0.1667, 0.6667, 0.167], ["Si", 0.3333, 0.0, 0.167], ["Si", 0.1667, 0.1667, 0.167], ["Si", 0.3333, 0.5, 0.167], ["Si", 0.5, 0.8333, 0.167], ["Si", 0.5, 0.3333, 0.167], ["Si", 0.6667, 0.6667, 0.167], ["Si", 0.8333, 0.0, 0.167], ["Si", 0.6667, 0.1667, 0.167], ["Si", 0.8333, 0.5, 0.167], ["Si", 0.0, 0.8333, 0.167], ["Si", 0.0, 0.3333, 0.167], ["C", 1.0, 0.5, 0.1808], ["C", 0.1667, 0.8333, 0.1808], ["C", 0.0, 0.0, 0.1808], ["C", 0.1667, 0.3333, 0.1808], ["C", 0.3333, 0.6667, 0.1808], ["C", 0.3333, 0.1667, 0.1808], ["C", 0.5, 0.5, 0.1808], ["C", 0.6667, 0.8333, 0.1808], ["C", 0.5, 1.0, 0.1808], ["C", 0.6667, 0.3333, 0.1808], ["C", 0.8333, 0.6667, 0.1808], ["C", 0.8333, 0.1667, 0.1808], ["Si", 1.0, 0.5, 0.2227], ["Si", 0.1667, 0.8333, 0.2227], ["Si", 0.0, 0.0, 0.2227], ["Si", 0.1667, 0.3333, 0.2227], ["Si", 0.3333, 0.6667, 0.2227], ["Si", 0.3333, 0.1667, 0.2227], ["Si", 0.5, 0.5, 0.2227], ["Si", 0.6667, 0.8333, 0.2227], ["Si", 0.5, 1.0, 0.2227], ["Si", 0.6667, 0.3333, 0.2227], ["Si", 0.8333, 0.6667, 0.2227], ["Si", 0.8333, 0.1667, 0.2227], ["C", 0.1667, 0.6667, 0.2366], ["C", 0.3333, 0.0, 0.2366], ["C", 0.1667, 0.1667, 0.2366], ["C", 0.3333, 0.5, 0.2366], ["C", 0.5, 0.8333, 0.2366], ["C", 0.5, 0.3333, 0.2366], ["C", 0.6667, 0.6667, 0.2366], ["C", 0.8333, 0.0, 0.2366], ["C", 0.6667, 0.1667, 0.2366], ["C", 0.8333, 0.5, 0.2366], ["C", 0.0, 0.8333, 0.2366], ["C", 0.0, 0.3333, 0.2366], ["H", 0.1667, 0.6667, 0.2603], ["H", 0.3333, 0.0, 0.2603], ["H", 0.1667, 0.1667, 0.2603], ["H", 0.3333, 0.5, 0.2603], ["H", 0.5, 0.8333, 0.2603], ["H", 0.5, 0.3333, 0.2603], ["H", 0.6667, 0.6667, 0.2603], ["H", 0.8333, 0.0, 0.2603], ["H", 0.6667, 0.1667, 0.2603], ["H", 0.8333, 0.5, 0.2603], ["H", 0.0, 0.8333, 0.2603], ["H", 0.0, 0.3333, 0.2603], ["O", 0.4928, 0.1757, 0.9129], ["O", 0.9643, 0.0945, 0.7403], ["O", 0.5355, 0.2075, 0.7526], ["Ta", 0.8015, 0.7829, 0.809], ["Ga", 0.7015, 0.379, 0.8337], ["Ta", 0.2196, 0.3926, 0.8821], ["O", 0.757, 0.9239, 0.795], ["O", 0.8848, 0.0365, 0.6891], ["Ga", 0.4597, 0.6478, 0.6716], ["O", 0.1607, 0.8373, 0.6427], ["O", 0.7886, 0.6419, 0.7415], ["O", 0.6365, 0.6134, 0.8027], ["Ga", 0.3304, 0.9982, 0.6558], ["Ga", 0.7797, 0.0847, 0.8182], ["N", 0.6014, 0.0512, 0.7994], ["O", 0.3361, 0.6704, 0.9649], ["O", 0.965, 0.3325, 0.6929], ["Ta", 0.3109, 0.5654, 0.8107], ["O", 0.3678, 0.8999, 0.9098], ["N", 0.3465, 0.1758, 0.9618], ["O", 0.8751, 0.9029, 0.9095], ["O", 0.3436, 0.5871, 0.8515], ["O", 0.4814, 0.4916, 0.643], ["N", 0.3047, 0.5702, 0.9067], ["Ga", 0.9963, 0.6818, 0.6696], ["O", 0.4607, 0.7681, 0.7003], ["O", 0.3339, 0.3322, 0.9139], ["Ga", 0.8351, 0.5279, 0.8968], ["Ga", 0.3546, 0.3282, 0.6678], ["Ga", 0.3084, 0.3961, 0.733], ["O", 0.1379, 0.6775, 0.6972], ["O", 0.9823, 0.0032, 0.6403], ["O", 0.93, 0.2481, 0.803], ["Ta", 0.9827, 0.8478, 0.9331], ["N", 0.1725, 0.3363, 0.9619], ["O", 0.8242, 0.1726, 0.9638], ["Ga", 0.1796, 0.1809, 0.9425], ["Ta", 0.6668, 0.5342, 0.7107], ["Ga", 0.0091, 0.1784, 0.66], ["N", 0.1271, 0.5537, 0.8076], ["O", 0.8677, 0.3805, 0.908], ["O", 0.0123, 0.0115, 0.9644], ["Ga", 0.6697, 0.019, 0.9458], ["O", 0.9591, 0.7753, 0.7932], ["Ga", 0.9195, 0.9626, 0.8715], ["O", 0.9744, 0.7021, 0.9094], ["O", 0.1063, 0.022, 0.8604], ["O", 0.8654, 0.2872, 0.7475], ["O", 0.8549, 0.7062, 0.9632], ["O", 0.818, 0.4296, 0.7991], ["N", 0.5209, 0.3129, 0.8148], ["O", 0.8243, 0.5167, 0.6912], ["O", 0.1664, 0.1711, 0.6849], ["Ta", 0.2551, 0.1367, 0.8356], ["O", 0.1711, 0.7095, 0.8652], ["O", 0.6494, 0.475, 0.9067], ["O", 0.9759, 0.8483, 0.6903], ["Ga", 0.0393, 0.5445, 0.8458], ["O", 0.6678, 0.8273, 0.6429], ["O", 0.2417, 0.1877, 0.7387], ["O", 0.3919, 0.0849, 0.8559], ["O", 0.3485, 0.4637, 0.6935], ["Ta", 0.8904, 0.2418, 0.8883], ["Ta", 0.526, 0.074, 0.8804], ["O", 0.5053, 0.4707, 0.7453], ["Ga", 0.1841, 0.0672, 0.7724], ["Ta", 0.058, 0.0309, 0.7135], ["Ta", 0.5104, 0.3471, 0.9334], ["Ga", 0.823, 0.8375, 0.6644], ["O", 0.3338, 0.1663, 0.6417], ["O", 0.1658, 0.0119, 0.9206], ["O", 0.4975, 0.0064, 0.9633], ["O", 0.013, 0.5727, 0.7504], ["O", 0.3426, 0.6618, 0.6428], ["Ta", 0.8321, 0.145, 0.7207], ["Ta", 0.334, 0.7411, 0.8847], ["O", 0.8458, 0.0797, 0.8566], ["O", 0.3852, 0.8861, 0.7491], ["O", 0.853, 0.1944, 0.6424], ["O", 0.3459, 0.9948, 0.6966], ["Ga", 0.3282, 0.0041, 0.9409], ["O", 0.1745, 0.4499, 0.7437], ["O", 0.4995, 0.8905, 0.8643], ["O", 0.6775, 0.3308, 0.6423], ["O", 0.8559, 0.526, 0.8548], ["O", 0.6867, 0.1872, 0.6974], ["O", 0.6931, 0.0778, 0.9069], ["O", 0.6645, 0.8591, 0.9625], ["O", 0.1659, 0.848, 0.963], ["Ga", 0.3267, 0.8095, 0.7103], ["O", 0.2913, 0.3146, 0.8528], ["O", 0.4878, 0.4933, 0.9619], ["O", 0.696, 0.2251, 0.8588], ["O", 0.8543, 0.6932, 0.6426], ["O", 0.9855, 0.5163, 0.6443], ["Ga", 0.5058, 0.1548, 0.7933], ["O", 0.3267, 0.4184, 0.7926], ["Ta", 0.5446, 0.9062, 0.7703], ["Ga", 0.9732, 0.7188, 0.7555], ["Ga", 0.0733, 0.4999, 0.7175], ["O", 0.4524, 0.7249, 0.79], ["O", 0.4888, 0.0007, 0.6415], ["Ga", 0.5121, 0.4386, 0.7861], ["O", 0.1728, 0.3249, 0.6413], ["O", 0.1186, 0.1133, 0.8053], ["O", 0.3069, 0.0446, 0.7978], ["O", 0.6498, 0.3538, 0.963], ["O", 0.816, 0.8002, 0.849], ["O", 0.0504, 0.2261, 0.9041], ["O", 0.6599, 0.6751, 0.6882], ["Ga", 0.3164, 0.511, 0.9457], ["Ga", 0.8245, 0.35, 0.6667], ["N", 0.5121, 0.3289, 0.6953], ["Ta", 0.5132, 0.1733, 0.7127], ["Ta", 0.9637, 0.4119, 0.7823], ["O", 0.674, 0.9841, 0.7376], ["O", 0.0939, 0.9148, 0.7439], ["N", 0.0487, 0.3897, 0.8641]]}, "structure_after_r2scan": {"lattice_angstrom": [[9.228, 5.328, 0.0], [-9.228, 5.328, 0.0], [0.0, 0.0, 45.228]], "sites_fractional": [["Si", 0.0003, 0.5028, 0.6065], ["Si", 0.1636, 0.83, 0.605], ["Si", 0.9974, 0.9978, 0.6044], ["Si", 0.168, 0.3327, 0.6058], ["Si", 0.3363, 0.6647, 0.6076], ["Si", 0.3328, 0.1662, 0.6044], ["Si", 0.4974, 0.4962, 0.6067], ["Si", 0.6647, 0.8301, 0.6068], ["Si", 0.5019, 0.9981, 0.6055], ["Si", 0.6681, 0.3306, 0.6067], ["Si", 0.8343, 0.6668, 0.6059], ["Si", 0.8346, 0.1684, 0.6054], ["C", 0.1684, 0.6659, 0.593], ["C", 0.3322, 0.9981, 0.5921], ["C", 0.1658, 0.1652, 0.5916], ["C", 0.3333, 0.4983, 0.5921], ["C", 0.5005, 0.8314, 0.5923], ["C", 0.5011, 0.332, 0.5926], ["C", 0.6658, 0.6639, 0.5929], ["C", 0.8308, 0.9989, 0.5921], ["C", 0.6675, 0.1653, 0.5919], ["C", 0.8332, 0.5, 0.5923], ["C", 0.9995, 0.8324, 0.5914], ["C", 0.0019, 0.3359, 0.5925], ["Si", 0.167, 0.6661, 0.5507], ["Si", 0.3328, 0.9994, 0.5502], ["Si", 0.1665, 0.1665, 0.55], ["Si", 0.3332, 0.4998, 0.5505], ["Si", 0.5003, 0.8328, 0.5506], ["Si", 0.5005, 0.3335, 0.5505], ["Si", 0.6662, 0.6658, 0.5507], ["Si", 0.8321, 0.9997, 0.5503], ["Si", 0.6669, 0.1662, 0.5503], ["Si", 0.8331, 0.5, 0.5505], ["Si", 0.9999, 0.8331, 0.5499], ["Si", 0.0006, 0.3344, 0.5505], ["C", 0.1667, 0.5, 0.5364], ["C", 0.3333, 0.8333, 0.5364], ["C", 0.1667, 1.0, 0.5364], ["C", 0.3333, 0.3333, 0.5364], ["C", 0.5, 0.6667, 0.5364], ["C", 0.5, 0.1667, 0.5364], ["C", 0.6667, 0.5, 0.5364], ["C", 0.8333, 0.8333, 0.5364], ["C", 0.6667, 1.0, 0.5364], ["C", 0.8333, 0.3333, 0.5364], ["C", 0.0, 0.6667, 0.5364], ["C", 0.0, 0.1667, 0.5364], ["Si", 0.1667, 0.5, 0.4946], ["Si", 0.3333, 0.8333, 0.4946], ["Si", 0.1667, 1.0, 0.4946], ["Si", 0.3333, 0.3333, 0.4946], ["Si", 0.5, 0.6667, 0.4946], ["Si", 0.5, 0.1667, 0.4946], ["Si", 0.6667, 0.5, 0.4946], ["Si", 0.8333, 0.8333, 0.4946], ["Si", 0.6667, 1.0, 0.4946], ["Si", 0.8333, 0.3333, 0.4946], ["Si", 0.0, 0.6667, 0.4946], ["Si", 0.0, 0.1667, 0.4946], ["C", 0.1667, 0.6667, 0.4806], ["C", 0.3333, 0.0, 0.4806], ["C", 0.1667, 0.1667, 0.4806], ["C", 0.3333, 0.5, 0.4806], ["C", 0.5, 0.8333, 0.4806], ["C", 0.5, 0.3333, 0.4806], ["C", 0.6667, 0.6667, 0.4806], ["C", 0.8333, 0.0, 0.4806], ["C", 0.6667, 0.1667, 0.4806], ["C", 0.8333, 0.5, 0.4806], ["C", 0.0, 0.8333, 0.4806], ["C", 0.0, 0.3333, 0.4806], ["Si", 0.1667, 0.6667, 0.4389], ["Si", 0.3333, 0.0, 0.4389], ["Si", 0.1667, 0.1667, 0.4389], ["Si", 0.3333, 0.5, 0.4389], ["Si", 0.5, 0.8333, 0.4389], ["Si", 0.5, 0.3333, 0.4389], ["Si", 0.6667, 0.6667, 0.4389], ["Si", 0.8333, 0.0, 0.4389], ["Si", 0.6667, 0.1667, 0.4389], ["Si", 0.8333, 0.5, 0.4389], ["Si", 0.0, 0.8333, 0.4389], ["Si", 0.0, 0.3333, 0.4389], ["C", 1.0, 0.5, 0.4251], ["C", 0.1667, 0.8333, 0.4251], ["C", 0.0, 0.0, 0.4251], ["C", 0.1667, 0.3333, 0.4251], ["C", 0.3333, 0.6667, 0.4251], ["C", 0.3333, 0.1667, 0.4251], ["C", 0.5, 0.5, 0.4251], ["C", 0.6667, 0.8333, 0.4251], ["C", 0.5, 1.0, 0.4251], ["C", 0.6667, 0.3333, 0.4251], ["C", 0.8333, 0.6667, 0.4251], ["C", 0.8333, 0.1667, 0.4251], ["Si", 1.0, 0.5, 0.3832], ["Si", 0.1667, 0.8333, 0.3832], ["Si", 0.0, 0.0, 0.3832], ["Si", 0.1667, 0.3333, 0.3832], ["Si", 0.3333, 0.6667, 0.3832], ["Si", 0.3333, 0.1667, 0.3832], ["Si", 0.5, 0.5, 0.3832], ["Si", 0.6667, 0.8333, 0.3832], ["Si", 0.5, 1.0, 0.3832], ["Si", 0.6667, 0.3333, 0.3832], ["Si", 0.8333, 0.6667, 0.3832], ["Si", 0.8333, 0.1667, 0.3832], ["C", 0.1667, 0.6667, 0.3693], ["C", 0.3333, 0.0, 0.3693], ["C", 0.1667, 0.1667, 0.3693], ["C", 0.3333, 0.5, 0.3693], ["C", 0.5, 0.8333, 0.3693], ["C", 0.5, 0.3333, 0.3693], ["C", 0.6667, 0.6667, 0.3693], ["C", 0.8333, 0.0, 0.3693], ["C", 0.6667, 0.1667, 0.3693], ["C", 0.8333, 0.5, 0.3693], ["C", 0.0, 0.8333, 0.3693], ["C", 0.0, 0.3333, 0.3693], ["H", 0.1667, 0.6667, 0.3456], ["H", 0.3333, 0.0, 0.3456], ["H", 0.1667, 0.1667, 0.3456], ["H", 0.3333, 0.5, 0.3456], ["H", 0.5, 0.8333, 0.3456], ["H", 0.5, 0.3333, 0.3456], ["H", 0.6667, 0.6667, 0.3456], ["H", 0.8333, 0.0, 0.3456], ["H", 0.6667, 0.1667, 0.3456], ["H", 0.8333, 0.5, 0.3456], ["H", 0.0, 0.8333, 0.3456], ["H", 0.0, 0.3333, 0.3456], ["Si", 1.0, 0.5, 0.0069], ["Si", 0.1651, 0.8356, 0.9996], ["Si", 0.0007, 0.0015, 0.0003], ["Si", 0.1685, 0.3314, 0.9988], ["Si", 0.3356, 0.667, 0.0002], ["Si", 0.3347, 0.167, 0.9994], ["Si", 0.4984, 0.4979, 0.9987], ["Si", 0.6656, 0.8359, 0.9987], ["Si", 0.4975, 0.999, 0.0004], ["Si", 0.6616, 0.3327, 0.9993], ["Si", 0.8362, 0.6741, 0.9992], ["Si", 0.8309, 0.1662, 0.9994], ["C", 0.1669, 0.6685, 0.0135], ["C", 0.3322, 0.9992, 0.0139], ["C", 0.1672, 0.1665, 0.0141], ["C", 0.3338, 0.4998, 0.0138], ["C", 0.4997, 0.8343, 0.0142], ["C", 0.4993, 0.3346, 0.0141], ["C", 0.6655, 0.667, 0.0121], ["C", 0.8334, 0.0009, 0.0137], ["C", 0.6651, 0.168, 0.0135], ["C", 0.832, 0.5015, 0.0125], ["C", 0.0006, 0.8349, 0.0145], ["C", 0.9998, 0.3326, 0.0133], ["Si", 0.1672, 0.6675, 0.0562], ["Si", 0.3329, 0.0001, 0.0555], ["Si", 0.1672, 0.1667, 0.0554], ["Si", 0.3341, 0.4996, 0.0553], ["Si", 0.5004, 0.8334, 0.0555], ["Si", 0.4992, 0.3332, 0.0555], ["Si", 0.6661, 0.667, 0.0548], ["Si", 0.833, 0.9997, 0.0553], ["Si", 0.6657, 0.1664, 0.0553], ["Si", 0.8324, 0.5001, 0.0559], ["Si", 0.0002, 0.8342, 0.0557], ["Si", 0.0, 0.3324, 0.056], ["C", 0.1667, 0.5, 0.0695], ["C", 0.3333, 0.8333, 0.0695], ["C", 0.1667, 1.0, 0.0695], ["C", 0.3333, 0.3333, 0.0695], ["C", 0.5, 0.6667, 0.0695], ["C", 0.5, 0.1667, 0.0695], ["C", 0.6667, 0.5, 0.0695], ["C", 0.8333, 0.8333, 0.0695], ["C", 0.6667, 1.0, 0.0695], ["C", 0.8333, 0.3333, 0.0695], ["C", 0.0, 0.6667, 0.0695], ["C", 0.0, 0.1667, 0.0695], ["Si", 0.1667, 0.5, 0.1113], ["Si", 0.3333, 0.8333, 0.1113], ["Si", 0.1667, 1.0, 0.1113], ["Si", 0.3333, 0.3333, 0.1113], ["Si", 0.5, 0.6667, 0.1113], ["Si", 0.5, 0.1667, 0.1113], ["Si", 0.6667, 0.5, 0.1113], ["Si", 0.8333, 0.8333, 0.1113], ["Si", 0.6667, 1.0, 0.1113], ["Si", 0.8333, 0.3333, 0.1113], ["Si", 0.0, 0.6667, 0.1113], ["Si", 0.0, 0.1667, 0.1113], ["C", 0.1667, 0.6667, 0.1253], ["C", 0.3333, 0.0, 0.1253], ["C", 0.1667, 0.1667, 0.1253], ["C", 0.3333, 0.5, 0.1253], ["C", 0.5, 0.8333, 0.1253], ["C", 0.5, 0.3333, 0.1253], ["C", 0.6667, 0.6667, 0.1253], ["C", 0.8333, 0.0, 0.1253], ["C", 0.6667, 0.1667, 0.1253], ["C", 0.8333, 0.5, 0.1253], ["C", 0.0, 0.8333, 0.1253], ["C", 0.0, 0.3333, 0.1253], ["Si", 0.1667, 0.6667, 0.167], ["Si", 0.3333, 0.0, 0.167], ["Si", 0.1667, 0.1667, 0.167], ["Si", 0.3333, 0.5, 0.167], ["Si", 0.5, 0.8333, 0.167], ["Si", 0.5, 0.3333, 0.167], ["Si", 0.6667, 0.6667, 0.167], ["Si", 0.8333, 0.0, 0.167], ["Si", 0.6667, 0.1667, 0.167], ["Si", 0.8333, 0.5, 0.167], ["Si", 0.0, 0.8333, 0.167], ["Si", 0.0, 0.3333, 0.167], ["C", 1.0, 0.5, 0.1808], ["C", 0.1667, 0.8333, 0.1808], ["C", 0.0, 0.0, 0.1808], ["C", 0.1667, 0.3333, 0.1808], ["C", 0.3333, 0.6667, 0.1808], ["C", 0.3333, 0.1667, 0.1808], ["C", 0.5, 0.5, 0.1808], ["C", 0.6667, 0.8333, 0.1808], ["C", 0.5, 1.0, 0.1808], ["C", 0.6667, 0.3333, 0.1808], ["C", 0.8333, 0.6667, 0.1808], ["C", 0.8333, 0.1667, 0.1808], ["Si", 1.0, 0.5, 0.2227], ["Si", 0.1667, 0.8333, 0.2227], ["Si", 0.0, 0.0, 0.2227], ["Si", 0.1667, 0.3333, 0.2227], ["Si", 0.3333, 0.6667, 0.2227], ["Si", 0.3333, 0.1667, 0.2227], ["Si", 0.5, 0.5, 0.2227], ["Si", 0.6667, 0.8333, 0.2227], ["Si", 0.5, 1.0, 0.2227], ["Si", 0.6667, 0.3333, 0.2227], ["Si", 0.8333, 0.6667, 0.2227], ["Si", 0.8333, 0.1667, 0.2227], ["C", 0.1667, 0.6667, 0.2366], ["C", 0.3333, 0.0, 0.2366], ["C", 0.1667, 0.1667, 0.2366], ["C", 0.3333, 0.5, 0.2366], ["C", 0.5, 0.8333, 0.2366], ["C", 0.5, 0.3333, 0.2366], ["C", 0.6667, 0.6667, 0.2366], ["C", 0.8333, 0.0, 0.2366], ["C", 0.6667, 0.1667, 0.2366], ["C", 0.8333, 0.5, 0.2366], ["C", 0.0, 0.8333, 0.2366], ["C", 0.0, 0.3333, 0.2366], ["H", 0.1667, 0.6667, 0.2603], ["H", 0.3333, 0.0, 0.2603], ["H", 0.1667, 0.1667, 0.2603], ["H", 0.3333, 0.5, 0.2603], ["H", 0.5, 0.8333, 0.2603], ["H", 0.5, 0.3333, 0.2603], ["H", 0.6667, 0.6667, 0.2603], ["H", 0.8333, 0.0, 0.2603], ["H", 0.6667, 0.1667, 0.2603], ["H", 0.8333, 0.5, 0.2603], ["H", 0.0, 0.8333, 0.2603], ["H", 0.0, 0.3333, 0.2603], ["O", 0.4906, 0.1562, 0.9143], ["O", 0.9732, 0.0671, 0.7377], ["O", 0.5397, 0.2142, 0.7575], ["Ta", 0.7781, 0.7303, 0.8126], ["Ga", 0.6993, 0.35, 0.8351], ["Ta", 0.2252, 0.3726, 0.8816], ["O", 0.7654, 0.8871, 0.7989], ["O", 0.8665, 0.0187, 0.6871], ["Ga", 0.4704, 0.6457, 0.6696], ["O", 0.162, 0.832, 0.6424], ["O", 0.7687, 0.5999, 0.7419], ["O", 0.597, 0.5758, 0.8057], ["Ga", 0.334, 0.9947, 0.6551], ["Ga", 0.784, 0.0512, 0.8182], ["N", 0.6123, 0.0252, 0.7976], ["O", 0.3326, 0.662, 0.9647], ["O", 0.939, 0.3105, 0.693], ["Ta", 0.3159, 0.5377, 0.81], ["O", 0.3625, 0.8782, 0.9099], ["N", 0.3436, 0.1661, 0.9615], ["O", 0.8755, 0.8835, 0.91], ["O", 0.3411, 0.5578, 0.8515], ["O", 0.4818, 0.4838, 0.6431], ["N", 0.3033, 0.5523, 0.9062], ["Ga", 0.9985, 0.6772, 0.6686], ["O", 0.4496, 0.7398, 0.7024], ["O", 0.3367, 0.3176, 0.9126], ["Ga", 0.8405, 0.5065, 0.8969], ["Ga", 0.3512, 0.3151, 0.6679], ["Ga", 0.3304, 0.4404, 0.7317], ["O", 0.1277, 0.658, 0.6978], ["O", 0.9832, 0.9958, 0.6406], ["O", 0.9416, 0.2106, 0.8035], ["Ta", 0.9849, 0.8309, 0.9337], ["N", 0.1725, 0.3265, 0.9616], ["O", 0.8222, 0.164, 0.9638], ["Ga", 0.1751, 0.1683, 0.9422], ["Ta", 0.6635, 0.5122, 0.7079], ["Ga", 0.0063, 0.1658, 0.661], ["N", 0.1294, 0.5166, 0.8073], ["O", 0.8724, 0.3588, 0.9084], ["O", 0.0117, 0.0008, 0.9641], ["Ga", 0.6675, 0.0076, 0.9467], ["O", 0.9283, 0.7111, 0.7963], ["Ga", 0.9099, 0.9276, 0.8712], ["O", 0.9754, 0.6815, 0.9106], ["O", 0.0924, 0.9852, 0.8569], ["O", 0.8683, 0.2429, 0.7483], ["O", 0.8543, 0.6952, 0.9637], ["O", 0.8165, 0.3791, 0.8015], ["N", 0.5192, 0.2854, 0.816], ["O", 0.8233, 0.5044, 0.6896], ["O", 0.1639, 0.1641, 0.6872], ["Ta", 0.2537, 0.1054, 0.8351], ["O", 0.1682, 0.6844, 0.8634], ["O", 0.6535, 0.4535, 0.9065], ["O", 0.9762, 0.8347, 0.69], ["Ga", 0.039, 0.5148, 0.8447], ["O", 0.6623, 0.8161, 0.6433], ["O", 0.2689, 0.1101, 0.7366], ["O", 0.3895, 0.0618, 0.8575], ["O", 0.3606, 0.4624, 0.6921], ["Ta", 0.8935, 0.2174, 0.8892], ["Ta", 0.5253, 0.0521, 0.8818], ["O", 0.4982, 0.4579, 0.7453], ["Ga", 0.1962, 0.0022, 0.7728], ["Ta", 0.073, 0.0088, 0.7148], ["Ta", 0.5112, 0.3351, 0.9336], ["Ga", 0.8228, 0.8311, 0.6645], ["O", 0.332, 0.16, 0.6417], ["O", 0.1657, 0.997, 0.9202], ["O", 0.4957, 0.9974, 0.9636], ["O", 0.9885, 0.5279, 0.7516], ["O", 0.345, 0.6608, 0.6431], ["Ta", 0.8041, 0.1025, 0.7191], ["Ta", 0.3297, 0.7215, 0.8842], ["O", 0.8424, 0.0509, 0.8577], ["O", 0.4004, 0.9017, 0.7455], ["O", 0.8523, 0.1882, 0.642], ["O", 0.3281, 0.9696, 0.6951], ["Ga", 0.3289, 0.9953, 0.9408], ["O", 0.1687, 0.4386, 0.7416], ["O", 0.4971, 0.8698, 0.8645], ["O", 0.6765, 0.3246, 0.6424], ["O", 0.8577, 0.5004, 0.855], ["O", 0.6388, 0.1198, 0.7081], ["O", 0.6907, 0.0556, 0.9075], ["O", 0.6623, 0.8483, 0.9629], ["O", 0.165, 0.8396, 0.9633], ["Ga", 0.321, 0.7955, 0.7071], ["O", 0.2824, 0.2825, 0.8517], ["O", 0.4863, 0.4836, 0.9613], ["O", 0.6934, 0.2004, 0.8602], ["O", 0.8539, 0.6874, 0.6424], ["O", 0.9902, 0.513, 0.6434], ["Ga", 0.5136, 0.1289, 0.7956], ["O", 0.3167, 0.3873, 0.7902], ["Ta", 0.5376, 0.8819, 0.7678], ["Ga", 0.9477, 0.6719, 0.7575], ["Ga", 0.0509, 0.4766, 0.7169], ["O", 0.433, 0.6976, 0.7854], ["O", 0.4917, 0.9965, 0.6413], ["Ga", 0.5013, 0.3999, 0.7851], ["O", 0.1683, 0.3161, 0.6422], ["O", 0.1449, 0.0902, 0.8009], ["O", 0.3165, 0.9965, 0.801], ["O", 0.6489, 0.345, 0.9634], ["O", 0.7973, 0.7537, 0.8526], ["O", 0.0554, 0.2065, 0.905], ["O", 0.6626, 0.6649, 0.6882], ["Ga", 0.3123, 0.5023, 0.9458], ["Ga", 0.8336, 0.3472, 0.663], ["N", 0.506, 0.3051, 0.6968], ["Ta", 0.4718, 0.1452, 0.7198], ["Ta", 0.9619, 0.368, 0.7825], ["O", 0.6857, 0.928, 0.7404], ["O", 0.0739, 0.8605, 0.7462], ["N", 0.0465, 0.3604, 0.864]]}, "definitions": "The barrier for holes is the channel's valence edge less the insulator's, and that for electrons is the insulator's conduction edge less the channel's. By our own rule, the glass's valence edge passes over one filled level for every 20 anions, which in oxides usually puts it 0.2 to 0.7 eV under the highest, and with nitrogen can put it further. Its conduction edge passes over up to as many empty levels that are spread over fewer than ten atoms.", "run_times": ["r²SCAN and HSE06 on the channel's crystal (8 atoms): 8 s on 16 vCPUs (Intel Xeon).", "melt, quench and vibrations of the glass with PET-MAD, 6 runs (112 atoms): 1,549 to 3,136 s each on 4 vCPUs (AMD EPYC).", "r²SCAN relaxation of the glass in the DFT code, 6 runs (112 atoms): 292 to 611 s each on 16 vCPUs (Intel Xeon).", "levels of the glass in the DFT code, once with HSE06 and twice with dielectric-dependent PBE0, 6 runs (112 atoms): 520 to 586 s each on 16 vCPUs (Intel Xeon).", "melt and quench of the insulator on the channel with PET-MAD, 10 runs (286 atoms): 770 to 1,953 s each on 16 vCPUs (AMD EPYC, Intel Xeon).", "r²SCAN relaxation of the stack in the DFT code, 10 runs (382 atoms): 213 to 625 s each on 16 vCPUs (Intel Xeon)."]}